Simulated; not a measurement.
{"series": "Core levels after adsorption of SnCl4 on hydroxylated crystalline oxides", "what_changes": "the oxide", "about": "These values are gathered from the members' own records, and the series may have further members that aren't given here. A pair of members is compared in the methods that have both. The methods disagree on it if two put it in opposite orders, each by more than any stated margin, and it's otherwise too close to tell if one is within that margin. Signs are counted likewise. A percentage is null where the mean size is within the margin. Agreement between methods doesn't show that they're right.", "quantities": [{"quantity": "Sn 3d5/2 binding energy from the clean face's vacuum level, in eV", "methods_and_checks": ["Plane-wave PAW DFT in VASP 6.6.1, as the difference of total energies with and without a core hole, corrected on a surface for the hole's periodic images. Each functional takes the same structure, which r²SCAN+rVV10 in our DFT code relaxed, mostly from a learned potential's proposal. Each element's binding energies are tied to one measured line, so the functionals' agreement on their size shows little, and it's their changes between members that test them. The runs have a frozen core, and on our test molecules r²SCAN's 2p shifts of Al, Si, P and S were on average 6 to 7% larger than all-electron PySCF's, by up to 0.6 eV, and some metals' were off by as large a share or more. A small shift whose initial- and final-state parts nearly cancel can be off by a larger one. A member with unlike atoms of an element gives the sort that its note names. Unless the quantity names an element, that atom can be of another element from one member to the next, as the one that binds comes first. Outside metals each face has its own zero, its vacuum level, so a change of binding energy between faces includes that of their potentials, and spectra wouldn't show it as it stands. Members can differ in their site and coverage, and their own records have the known errors."], "members": [{"member": "hydroxylated α-Al₂O₃(0001), with 15.3 bridging OH per nm²", "note": "3d5/2 of Sn in SnCl4, bonded to 4 Cl, and to 3 O of the surface; its own record has a doubt; its sort is unchecked against measurements. Its energy was slow to settle, probably as electrons drifted into a level that the hole pulls down, so every functional's value may include some or all of that transfer.", "r²SCAN": 491.72, "HSE06": 491.86, "PBEsol": 491.37}, {"member": "α-cristobalite SiO₂(101) with 4.9 single silanols per nm²", "note": "3d5/2 of Sn in SnCl4, bonded to 4 Cl, and to O of the surface; its sort is unchecked against measurements", "r²SCAN": 493.95, "HSE06": 494.03, "PBEsol": 493.63}, {"member": "hydroxylated monoclinic HfO₂(-111), with 2.3 terminal OH and 2.3 bridging OH per nm²", "note": "3d5/2 of Sn in SnCl4, bonded to 4 Cl, and to O of the surface; its sort is unchecked against measurements", "r²SCAN": 493.02, "HSE06": 493.14, "PBEsol": 492.69}], "agreement": {"margin": 0.1, "all methods": {"on_each_member's_sign": {"agree": 3, "disagree": 0}, "on_each_pair's_order": {"agree": 3, "disagree": 0}}, "HSE06 against r²SCAN": {"on_each_member's_sign": {"agree": 3, "disagree": 0}, "on_each_pair's_order": {"agree": 3, "disagree": 0}, "mean_difference": 0.113, "mean_absolute_difference_as_percent_of_the_mean_size": 0.0, "mean_absolute_difference_in_changes_between_members_as_percent_of_their_mean_size": 2.7}, "PBEsol against r²SCAN": {"on_each_member's_sign": {"agree": 3, "disagree": 0}, "on_each_pair's_order": {"agree": 3, "disagree": 0}, "mean_difference": -0.333, "mean_absolute_difference_as_percent_of_the_mean_size": 0.1, "mean_absolute_difference_in_changes_between_members_as_percent_of_their_mean_size": 1.3}}}, {"quantity": "shift from free SnCl4's Sn bonded to 4 Cl, in eV", "methods_and_checks": ["Plane-wave PAW DFT in VASP 6.6.1, as the difference of total energies with and without a core hole, corrected on a surface for the hole's periodic images. Each functional takes the same structure, which r²SCAN+rVV10 in our DFT code relaxed, mostly from a learned potential's proposal. Each element's binding energies are tied to one measured line, so the functionals' agreement on their size shows little, and it's their changes between members that test them. The runs have a frozen core, and on our test molecules r²SCAN's 2p shifts of Al, Si, P and S were on average 6 to 7% larger than all-electron PySCF's, by up to 0.6 eV, and some metals' were off by as large a share or more. A small shift whose initial- and final-state parts nearly cancel can be off by a larger one. A member with unlike atoms of an element gives the sort that its note names. Unless the quantity names an element, that atom can be of another element from one member to the next, as the one that binds comes first. Outside metals each face has its own zero, its vacuum level, so a change of binding energy between faces includes that of their potentials, and spectra wouldn't show it as it stands. Members can differ in their site and coverage, and their own records have the known errors."], "members": [{"member": "hydroxylated α-Al₂O₃(0001), with 15.3 bridging OH per nm²", "note": "3d5/2 of Sn in SnCl4, bonded to 4 Cl, and to 3 O of the surface; counted from free SnCl4's Sn bonded to 4 Cl; its own record has a doubt; its sort is unchecked against measurements. Its energy was slow to settle, probably as electrons drifted into a level that the hole pulls down, so every functional's value may include some or all of that transfer.", "r²SCAN": -3.28, "HSE06": -3.2, "PBEsol": -3.35}, {"member": "α-cristobalite SiO₂(101) with 4.9 single silanols per nm²", "note": "3d5/2 of Sn in SnCl4, bonded to 4 Cl, and to O of the surface; counted from free SnCl4's Sn bonded to 4 Cl; its sort is unchecked against measurements", "r²SCAN": -1.04, "HSE06": -1.03, "PBEsol": -1.09}, {"member": "hydroxylated monoclinic HfO₂(-111), with 2.3 terminal OH and 2.3 bridging OH per nm²", "note": "3d5/2 of Sn in SnCl4, bonded to 4 Cl, and to O of the surface; counted from free SnCl4's Sn bonded to 4 Cl; its sort is unchecked against measurements", "r²SCAN": -1.98, "HSE06": -1.93, "PBEsol": -2.03}], "agreement": {"margin": 0.1, "all methods": {"on_each_member's_sign": {"agree": 3, "disagree": 0}, "on_each_pair's_order": {"agree": 3, "disagree": 0}}, "HSE06 against r²SCAN": {"on_each_member's_sign": {"agree": 3, "disagree": 0}, "on_each_pair's_order": {"agree": 3, "disagree": 0}, "mean_difference": 0.0467, "mean_absolute_difference_as_percent_of_the_mean_size": 2.2, "mean_absolute_difference_in_changes_between_members_as_percent_of_their_mean_size": 3.1}, "PBEsol against r²SCAN": {"on_each_member's_sign": {"agree": 3, "disagree": 0}, "on_each_pair's_order": {"agree": 3, "disagree": 0}, "mean_difference": -0.0567, "mean_absolute_difference_as_percent_of_the_mean_size": 2.7, "mean_absolute_difference_in_changes_between_members_as_percent_of_their_mean_size": 0.9}}}, {"quantity": "Cl 2p3/2 binding energy from the clean face's vacuum level, in eV", "methods_and_checks": ["Plane-wave PAW DFT in VASP 6.6.1, as the difference of total energies with and without a core hole, corrected on a surface for the hole's periodic images. Each functional takes the same structure, which r²SCAN+rVV10 in our DFT code relaxed, mostly from a learned potential's proposal. Each element's binding energies are tied to one measured line, so the functionals' agreement on their size shows little, and it's their changes between members that test them. The runs have a frozen core, and on our test molecules r²SCAN's 2p shifts of Al, Si, P and S were on average 6 to 7% larger than all-electron PySCF's, by up to 0.6 eV, and some metals' were off by as large a share or more. A small shift whose initial- and final-state parts nearly cancel can be off by a larger one. A member with unlike atoms of an element gives the sort that its note names. Unless the quantity names an element, that atom can be of another element from one member to the next, as the one that binds comes first. Outside metals each face has its own zero, its vacuum level, so a change of binding energy between faces includes that of their potentials, and spectra wouldn't show it as it stands. Members can differ in their site and coverage, and their own records have the known errors."], "members": [{"member": "hydroxylated α-Al₂O₃(0001), with 15.3 bridging OH per nm²", "note": "2p3/2 of Cl in SnCl4, bonded to Sn; its sort is unchecked against measurements", "r²SCAN": 202.33, "HSE06": 202.31, "PBEsol": 202.37}, {"member": "α-cristobalite SiO₂(101) with 4.9 single silanols per nm²", "note": "2p3/2 of Cl in SnCl4, bonded to Sn; the mean of 1 at 204.71 and 3 at 205.22 in r²SCAN; its sort is unchecked against measurements", "r²SCAN": 205.09, "HSE06": 205.1, "PBEsol": 205.06}, {"member": "hydroxylated monoclinic HfO₂(-111), with 2.3 terminal OH and 2.3 bridging OH per nm²", "note": "2p3/2 of Cl in SnCl4, bonded to Sn, and to Hf of the surface; the mean of 1 at 204.03 and 1 at 204.69 in r²SCAN; its sort is unchecked against measurements", "r²SCAN": 204.36, "HSE06": 204.37, "PBEsol": 204.33}], "agreement": {"margin": 0.1, "all methods": {"on_each_member's_sign": {"agree": 3, "disagree": 0}, "on_each_pair's_order": {"agree": 3, "disagree": 0}}, "HSE06 against r²SCAN": {"on_each_member's_sign": {"agree": 3, "disagree": 0}, "on_each_pair's_order": {"agree": 3, "disagree": 0}, "mean_difference": 0.0, "mean_absolute_difference_as_percent_of_the_mean_size": 0.0, "mean_absolute_difference_in_changes_between_members_as_percent_of_their_mean_size": 1.1}, "PBEsol against r²SCAN": {"on_each_member's_sign": {"agree": 3, "disagree": 0}, "on_each_pair's_order": {"agree": 3, "disagree": 0}, "mean_difference": -0.00667, "mean_absolute_difference_as_percent_of_the_mean_size": 0.0, "mean_absolute_difference_in_changes_between_members_as_percent_of_their_mean_size": 2.5}}}, {"quantity": "shift from free SnCl4's Cl bonded to Sn, in eV", "methods_and_checks": ["Plane-wave PAW DFT in VASP 6.6.1, as the difference of total energies with and without a core hole, corrected on a surface for the hole's periodic images. Each functional takes the same structure, which r²SCAN+rVV10 in our DFT code relaxed, mostly from a learned potential's proposal. Each element's binding energies are tied to one measured line, so the functionals' agreement on their size shows little, and it's their changes between members that test them. The runs have a frozen core, and on our test molecules r²SCAN's 2p shifts of Al, Si, P and S were on average 6 to 7% larger than all-electron PySCF's, by up to 0.6 eV, and some metals' were off by as large a share or more. A small shift whose initial- and final-state parts nearly cancel can be off by a larger one. A member with unlike atoms of an element gives the sort that its note names. Unless the quantity names an element, that atom can be of another element from one member to the next, as the one that binds comes first. Outside metals each face has its own zero, its vacuum level, so a change of binding energy between faces includes that of their potentials, and spectra wouldn't show it as it stands. Members can differ in their site and coverage, and their own records have the known errors."], "members": [{"member": "hydroxylated α-Al₂O₃(0001), with 15.3 bridging OH per nm²", "note": "2p3/2 of Cl in SnCl4, bonded to Sn; counted from free SnCl4's Cl bonded to Sn; its sort is unchecked against measurements", "r²SCAN": -3.95, "HSE06": -3.97, "PBEsol": -3.9}, {"member": "α-cristobalite SiO₂(101) with 4.9 single silanols per nm²", "note": "2p3/2 of Cl in SnCl4, bonded to Sn; the mean of 1 at -1.57 and 3 at -1.06 in r²SCAN; counted from free SnCl4's Cl bonded to Sn; its sort is unchecked against measurements", "r²SCAN": -1.19, "HSE06": -1.19, "PBEsol": -1.21}, {"member": "hydroxylated monoclinic HfO₂(-111), with 2.3 terminal OH and 2.3 bridging OH per nm²", "note": "2p3/2 of Cl in SnCl4, bonded to Sn, and to Hf of the surface; the mean of 1 at -2.24 and 1 at -1.59 in r²SCAN; counted from free SnCl4's Cl bonded to Sn; its sort is unchecked against measurements", "r²SCAN": -1.92, "HSE06": -1.91, "PBEsol": -1.94}], "agreement": {"margin": 0.1, "all methods": {"on_each_member's_sign": {"agree": 3, "disagree": 0}, "on_each_pair's_order": {"agree": 3, "disagree": 0}}, "HSE06 against r²SCAN": {"on_each_member's_sign": {"agree": 3, "disagree": 0}, "on_each_pair's_order": {"agree": 3, "disagree": 0}, "mean_difference": -0.00333, "mean_absolute_difference_as_percent_of_the_mean_size": 0.4, "mean_absolute_difference_in_changes_between_members_as_percent_of_their_mean_size": 1.1}, "PBEsol against r²SCAN": {"on_each_member's_sign": {"agree": 3, "disagree": 0}, "on_each_pair's_order": {"agree": 3, "disagree": 0}, "mean_difference": 0.00333, "mean_absolute_difference_as_percent_of_the_mean_size": 1.3, "mean_absolute_difference_in_changes_between_members_as_percent_of_their_mean_size": 2.5}}}, {"quantity": "shift from the substrate's own line, of a surface atom that the species has changed, in eV", "methods_and_checks": ["Plane-wave PAW DFT in VASP 6.6.1, as the difference of total energies with and without a core hole, corrected on a surface for the hole's periodic images. Each functional takes the same structure, which r²SCAN+rVV10 in our DFT code relaxed, mostly from a learned potential's proposal. Each element's binding energies are tied to one measured line, so the functionals' agreement on their size shows little, and it's their changes between members that test them. The runs have a frozen core, and on our test molecules r²SCAN's 2p shifts of Al, Si, P and S were on average 6 to 7% larger than all-electron PySCF's, by up to 0.6 eV, and some metals' were off by as large a share or more. A small shift whose initial- and final-state parts nearly cancel can be off by a larger one. A member with unlike atoms of an element gives the sort that its note names. Unless the quantity names an element, that atom can be of another element from one member to the next, as the one that binds comes first. Outside metals each face has its own zero, its vacuum level, so a change of binding energy between faces includes that of their potentials, and spectra wouldn't show it as it stands. Members can differ in their site and coverage, and their own records have the known errors."], "members": [{"member": "hydroxylated α-Al₂O₃(0001), with 15.3 bridging OH per nm²", "note": "1s of surface O bonded to H and 2 Al, and to Sn of the species; the mean of 2 at 1.55 and 1 at 2.08 in r²SCAN; its sort is unchecked against measurements", "r²SCAN": 1.73, "HSE06": 1.75, "PBEsol": 1.58}, {"member": "α-cristobalite SiO₂(101) with 4.9 single silanols per nm²", "note": "1s of surface O bonded to H and Si, and to Sn of the species; its sort is unchecked against measurements", "r²SCAN": 1.02, "HSE06": 1.03, "PBEsol": 0.94}, {"member": "hydroxylated monoclinic HfO₂(-111), with 2.3 terminal OH and 2.3 bridging OH per nm²", "note": "4f7/2 of surface Hf bonded to 6 O, and to Cl of the species; its sort is unchecked against measurements", "r²SCAN": 0.0, "HSE06": 0.02, "PBEsol": -0.01}], "agreement": {"margin": 0.1, "all methods": {"on_each_member's_sign": {"agree": 2, "disagree": 0, "too_close_to_tell": 1}, "on_each_pair's_order": {"agree": 3, "disagree": 0}}, "HSE06 against r²SCAN": {"on_each_member's_sign": {"agree": 2, "disagree": 0, "too_close_to_tell": 1}, "on_each_pair's_order": {"agree": 3, "disagree": 0}, "mean_difference": 0.0167, "mean_absolute_difference_as_percent_of_the_mean_size": 1.8, "mean_absolute_difference_in_changes_between_members_as_percent_of_their_mean_size": 0.6}, "PBEsol against r²SCAN": {"on_each_member's_sign": {"agree": 2, "disagree": 0, "too_close_to_tell": 1}, "on_each_pair's_order": {"agree": 3, "disagree": 0}, "mean_difference": -0.08, "mean_absolute_difference_as_percent_of_the_mean_size": 8.7, "mean_absolute_difference_in_changes_between_members_as_percent_of_their_mean_size": 8.1}}}]}